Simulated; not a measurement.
{"formula": "Fe3PdAs4", "space_group": "Pm", "property": "plasma frequency and Fermi velocity", "method": {"name": "r²SCAN", "program": "The DFT code and BoltzTraP2 26.3.1", "known_error": "In our tests on 28 metals, its plasma frequencies missed the measured ones by 13% in the median and were mostly too high, most of all in the magnets Fe and FeSn, at 1.7 and 2.6 times the measured."}, "notes": ["BoltzTraP2 interpolated the bands from 1220 irreducible k-points. The sums over the Fermi surface are at 300 K, without spin–orbit coupling. The plasma frequency is Drude's, unscreened. All electrons are taken to have one mean free path λ, which isn't calculated. Correlations that make electrons heavier are left out.", "These are the figures of the magnetic order that is given, and can change much with that order.", "The remaining notes are on the crystal's structure and ground state.", "r²SCAN puts the magnetic metals Cr, Fe and Co too low in energy beside many of their compounds, so one that has been made can seem unstable, most of all where that element is among its competing phases.", "r²SCAN can give a metal moments that are too large, or that the real one lacks, and can choose the wrong order."], "structure": {"cell": {"a": 5.619, "b": 3.44, "c": 6.204, "beta": 90.07}, "sites": [["Fe", "1a", 0, 0, 0], ["Fe", "1a", 0.4985, 0, 0.9095], ["Fe", "1b", 0.5086, 0.5, 0.5023], ["Pd", "1b", 0.0109, 0.5, 0.4126], ["As", "1a", 0.3161, 0, 0.2773], ["As", "1a", 0.7848, 0, 0.6392], ["As", "1b", 0.2181, 0.5, 0.7903], ["As", "1b", 0.7075, 0.5, 0.1236]], "relaxed_in": "r²SCAN", "starting_structure": "a guess, made by putting other elements into another crystal's structure, and relaxing or resizing it with learned potentials"}, "values": {"plasma_frequency_eV": 2.26, "rms_fermi_velocity_1e5_m_per_s": 3.16, "resistivity_times_mean_free_path_1e-16_ohm_m2": 33.9, "lowest_plasma_frequency_eV": 1.94, "highest_plasma_frequency_eV": 2.54, "resistivity_times_mean_free_path_along_best_axis_1e-16_ohm_m2": 29.1, "resistivity_times_mean_free_path_along_worst_axis_1e-16_ohm_m2": 42.1, "spin_polarisation_of_current_percent": 68}, "ground_state": {"method": "r²SCAN", "program": "dft", "energy_above_hull_meV_per_atom": 59, "magnetic_order": "ferrimagnetic"}, "notes_on_the_results": {"notes": ["The plasma frequency is 2.54 eV at 11° from [10−1], 2.27 along b and 1.94 at 17° from [101], with a root mean square of 2.26.", "The resistivity times λ is 29.1 × 10⁻¹⁶ Ω m² at 9° from [10−1], 33.0 along b and 42.1 at 15° from [101], with a harmonic mean of 33.9.", "The mean plasma frequency is 2.07 eV for the majority spin and 0.91 eV for the minority spin, which add in squares. In these sums the two spins have 0.23 and 0.07 states per eV and atom, with root-mean-square velocities of 3.28 and 2.70 × 10⁵ m/s. With one relaxation time, the current's spin polarisation is 68%, in favour of the majority spin."]}, "run_times": {"this_property": ["r²SCAN single point with band energies, 6 runs (8 atoms, 672 k-points, spin-polarised): from 32 s (bands at 171 k-points) to 59 s (bands at 320 k-points) on 16 vCPUs (AMD EPYC), summing to 4.9 min.", "BoltzTraP2, band interpolation and Boltzmann transport, 3 runs (8 atoms): from 3 s (9 bands, 171 irreducible k-points) to 7 s (10 bands, 1,220 irreducible k-points) on 4 vCPUs (AMD EPYC), summing to 15 s.", "Together these used 79 vCPU-minutes."]}}